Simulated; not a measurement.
{"film": "amorphous In–Ga–Zn oxide (In:Ga:Zn = 3:1:1)", "defect": "one added H", "method": "Plane-wave PAW DFT in VASP 6.6.1, with the potentials In_d, Ga_d_GW, Zn, O and H, at 450 eV, in a periodic amorphous cell of about 72 metal atoms, made self-consistent at the one k-point (¼, ¼, ¼). Each run begins with a rough one in PBEsol, which in a charged cell gives a BRMIX warning, as it starts from neutral atoms. Every run is a single point at a structure that r²SCAN relaxed in our DFT code, in a cell that a learned potential had quenched. A defect's structure is a minimum from a search about one site. It needn't be the lowest there, nor its charge the stable one. The cell has one defect for about 100 O, and a uniform background cancels any charge. Its O are matched to the perfect film's by the least movement, which also names any vacant site, and a distance from the defect is from the nearest of that site and its H. r²SCAN and LAK are meta-GGAs, and HSE06 is a screened hybrid. A shift is a core electron's binding energy, as XPS sees it, less its element's mean in the perfect cell. An initial-state shift has no hole, and is that of the depth of r²SCAN's 1s level, for the metals too. A shift with the hole comes from the cost in total energy of taking an electron from one atom's O 1s, In 3d, Ga 2p or Zn 2p shell and out of the cell, while the valence electrons relax, without spin, and the atoms and the other core electrons are held. That cost less the 1s level's depth is set against its mean over eight O, or two atoms of that metal, drawn at random from the perfect cell, and the difference is added to the initial-state shift. A defect's cell is aligned with the perfect one on the levels of the half of the atoms that lie furthest from the defect. The atoms described are any hydroxyl's O, the nearest metal to any H on metal and, where electrons are trapped, the nearby metal or pair of metals whose spheres gain most s electrons in r²SCAN. Beside an H, those must also match the metals that hold the electrons in our DFT code. If that leaves no O or no metal, the most changed one is added, which is that within 4 Å whose 1s level the defect moves most, up or down. In, Ga and Zn count as bonded to O within 2.65, 2.35 and 2.5 Å, and to H within 2.45, 2.2 and 2.25, and H to O within 1.3.", "film's_making": "The film is modelled by 8 cubic, periodic and stoichiometric cells of 168 atoms, with no surface and no hydrogen of their own. A learned potential cooled each from a melt, at 10 K/ps from 1,900 to 700 K, at no pressure. r²SCAN relaxed the cells to zero pressure, though a cube keeps a shear stress of about 1 GPa, and aged them: it put a vacancy (neutral, and +2) or a proton at each O, or a hydride beside each metal atom, relaxed, undid that and relaxed again, and kept any form that was over 0.04 eV lower with no O–O or metal–metal bond. A wider search can still find lower ones. A sputtered or ALD film isn't made so, and its structure may differ.", "known_errors": "An initial-state shift can have the wrong sign beside a defect: in our first 450 or so defects, r²SCAN's hole added 0.4 to 1.0 eV at a hydroxyl, and took 0.3 to 1.0 eV from a metal with trapped electrons, 0.2 ± 0.1 from a hydride's metal and 0.1 ± 0.2 from an O beside a vacancy. Beside a charged defect that was alone, with no free carriers, the shifts would be roughly 0.2 eV higher for each positive charge and lower for each negative one, which can be 100% of them, and that isn't added. The few drawn atoms leave the zero of the shifts with a hole unsure by about 0.04 eV, or 8% of a shift of 0.5 eV. In five defects' cells, a cutoff of 600 eV or four k-points moved r²SCAN's shifts by at most 0.01 eV, or 2% of their mean size. Between gases, such shifts were within about 5% of those of PySCF with all electrons, though each metal had only two or three gases. No larger cell was tried, and no second code has repeated a film.", "lab_check": "Against hydroxyls' measured O 1s shifts in eight crystalline hydroxides and oxyhydroxides, r²SCAN's were 14% (0.16 eV) off on average, mostly too small, which passes our bar of 25%. LAK's and HSE06's were 12% off. In amorphous InGaZnO₄, ZnGa₂O₄ and ZnAl₂O₄, seven separations of O 1s from a metal's line, less the same in that metal's own oxide, were 92% (0.23 eV) off in r²SCAN, which misses that bar, though the sources themselves scatter by 0.1 to 0.3 eV. The shifts of metal–metal bonds in GaSe and InSe had the right sign and were 33% too small, but are too few for a test. No shift at a vacancy or a hydride was checked.", "series": "XPS shifts: added H atoms in amorphous In–Ga–Zn oxide (In:Ga:Zn = 3:1:1)", "cell": {"name": "cell 6, site 71", "atoms_with_no_defect": "In42 Ga14 Zn14 O98", "side_Å": 13.04, "film's_density_g/cm³": 6.27}, "charge": "−1", "hydrogen_is": "H on metal", "atoms_within_4_Å_of_the_defect_or_described_below,_by_their_numbers_in_this_cell,_xyz_in_Å": "H 168: 0.00 0.00 0.00; Zn 63: -1.15 -1.13 -1.04; In 0: -0.20 1.93 -0.16; In 23: 0.03 -0.16 2.11; O 147: 1.92 -0.60 1.28; O 71: -2.33 0.38 -0.36; O 141: -1.03 1.70 1.71; O 100: 1.65 1.79 -1.14; O 145: -0.04 -2.74 -0.42; O 95: -0.40 -0.27 -2.74; O 140: -1.60 -1.51 1.93; In 5: 2.97 0.72 -0.02; O 120: 2.58 -0.99 -1.53; In 41: 2.17 -2.32 0.16; In 32: 1.59 0.62 -2.88; O 111: -1.16 2.79 -1.79; O 121: -2.97 -2.27 -0.29; In 27: -3.50 -0.73 1.13; O 114: 0.76 3.63 0.96; O 86: 0.72 1.26 3.58", "about_this_form": ["This form came from a search for H on metal, which usually isn't the lowest at this charge: in r²SCAN a hydroxyl beside a metal–metal bond is often lower.", "The film doesn't go back once this defect is undone, so its changes include a lasting rearrangement."], "atoms": [{"line": "O 1s of atom 71", "is": "the most changed O within 4 Å", "neighbours_(and_how_many_O_each_metal_has)": "Ga at 1.82 Å (4 O), Zn at 2.04 Å (4 O), In at 2.20 Å (6 O), In at 2.64 Å (5 O)", "from_the_defect_Å": 2.39, "in_the_perfect_film": "Ga at 1.86 Å (4 O), Zn at 2.06 Å (5 O), In at 2.34 Å (6 O), In at 2.48 Å (5 O)", "moved_from_there_Å": 0.3, "initial-state_shift_in_r²SCAN_eV": -0.45, "of_which_the_change_from_the_perfect_film_eV": -0.3, "shift_with_the_hole_eV": {"r²SCAN": -0.44, "LAK": -0.47, "HSE06": -0.48}}, {"line": "Zn 2p of atom 63", "is": "the nearest metal to an H on metal", "neighbours": "O at 2.04, 2.05, 2.05 and 2.27 Å; H at 1.92 Å; nearest metal In at 3.13 Å", "from_the_defect_Å": 1.92, "in_the_perfect_film": "O at 2.03, 2.06, 2.09, 2.12 and 2.22 Å; nearest metal In at 3.07 Å", "moved_from_there_Å": 0.52, "initial-state_shift_in_r²SCAN_eV": 0.41, "of_which_the_change_from_the_perfect_film_eV": 0.36, "shift_with_the_hole_eV": {"r²SCAN": 0.3, "LAK": 0.32, "HSE06": 0.27}}], "other_atoms_within_4_Å": {"columns": "the atom (and its neighbours), its distance from the defect in Å, its initial-state shift in r²SCAN, and the change in that from the perfect film, in eV", "rows": ["In 0 (5 O and 1 H, was 5 O) 1.95 0.09 -0.15", "In 23 (5 O and 1 H, was 5 O) 2.11 0.08 0.13", "O 147 (In3) 2.39 -0.28 -0.14", "O 141 (In3Zn) 2.62 -0.35 -0.24", "O 100 (In3) 2.69 -0.18 0.01", "O 145 (In3Zn) 2.77 0.12 0.16", "O 95 (In3Zn) 2.78 0.20 0.09", "O 140 (In4) 2.93 0.00 -0.11", "In 5 (5 O) 3.05 0.03 -0.18", "O 120 (In4) 3.16 -0.28 0.05", "In 41 (6 O) 3.18 0.00 0.22", "In 32 (6 O) 3.35 -0.17 -0.01", "O 111 (In4) 3.52 0.70 0.20", "O 121 (In3Zn) 3.75 0.02 -0.04", "In 27 (6 O) 3.75 -0.33 -0.02", "O 114 (In3Ga) 3.84 -0.12 0.08", "O 86 (In2Zn2) 3.86 -0.32 -0.03"]}, "initial-state_shifts_in_r²SCAN_of_the_cell's_98_O": {"mean_change_from_the_perfect_film_of_the_12_within_4_Å_eV": -0.02, "greatest_eV": {"here": 0.75, "at_the_same_sites_in_the_perfect_film": 0.77}, "number_over_+0.8_eV": {"here": 0, "at_the_same_sites_in_the_perfect_film": 0}}, "rough_addition_to_the_shifts_beside_the_defect_if_it_were_alone,_with_no_background_or_free_carriers,_as_a_point_charge_in_the_film's_calculated_static_permittivity_eV": -0.18, "mean_seconds_for_one_hole_on_16_vCPUs,_with_the_last_two_starting_from_r²SCAN's_orbitals": {"the start in PBEsol": 329, "r²SCAN": 562, "LAK": 674, "HSE06": 2752}, "run_times": ["r²SCAN ground state, with core levels and field gradients, in VASP, 2 runs (168 to 169 atoms): 889 to 1,033 s each on 16 vCPUs (AMD EPYC, Intel Xeon).", "single points with a core hole in r²SCAN, then LAK, then HSE06, in VASP, 2 runs (169 atoms): 3,887 to 4,747 s each on 16 vCPUs (AMD EPYC, Intel Xeon).", "LAK ground state, with core levels and field gradients, in VASP (169 atoms): 1,500 s on 16 vCPUs (Intel Xeon).", "HSE06 ground state, with core levels and field gradients, in VASP (169 atoms): 3,563 s on 16 vCPUs (AMD EPYC)."]}